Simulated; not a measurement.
{"formula": "Sr2ZnSi2O7", "space_group": "P-42_1m", "property": "effective masses", "method": {"name": "r²SCAN without spin–orbit coupling or phonons, as the bare bands' conductivity masses, averaged over each edge's carriers at 300 K", "program": "The DFT code and BoltzTraP2 26.3.1", "known_error": "In our tests against HSE06 with spin–orbit coupling, r²SCAN's mean masses were 8% off for the electrons of 12 semiconductors and 13% off for the holes of nine, which were mostly too light."}, "notes": ["A carrier's mass is the harmonic mean over directions.", "The distance to the next band is the least at one k-point, among the states within 0.1 eV of the edge.", "The remaining notes are on the crystal's structure and ground state.", "The gap in r²SCAN is typically 20 to 30% too narrow, by our tests."], "structure": {"cell": {"a": 8.003, "c": 5.169}, "sites": [["Sr", "4e", 0.1655, 0.6655, 0.493], ["Zn", "2a", 0, 0, 0], ["Si", "4e", 0.3612, 0.8612, 0.0528], ["O", "2c", 0, 0.5, 0.8395], ["O", "4e", 0.3603, 0.8603, 0.7432], ["O", "8f", 0.0799, 0.1903, 0.8012]], "relaxed_in": "r²SCAN", "starting_structure": "a calculated one from the Materials Project"}, "values": {"electron_mass_mₑ": 0.46, "electron_masses_by_direction_mₑ": {"in the ab plane": 0.44, "along c": 0.5}, "electron_density_of_states_mass_mₑ": 0.45, "effective_density_of_conduction_states_at_300_K_per_cm3": 7.6e+18, "conduction_bottom_at": "Γ", "distance_to_the_next_conduction_band_eV": 1.86, "hole_mass_mₑ": 2.8, "hole_masses_by_direction_mₑ": {"in the ab plane": 3.6, "along c": 1.9}, "hole_density_of_states_mass_mₑ": 2.8, "effective_density_of_valence_states_at_300_K_per_cm3": 1.2e+20, "valence_top_at": "Z", "distance_to_the_next_valence_band_eV": 0.14}, "ground_state": {"method": "r²SCAN", "program": "dft", "energy_above_hull_meV_per_atom": 0, "magnetic_order": "none"}, "run_times": {"this_property": ["r²SCAN single point with band energies, 5 runs (24 atoms, 24 k-points): from 18 s (bands at 27 k-points) to 65 s (bands at 320 k-points) on 16 vCPUs (AMD EPYC), summing to 4.2 min.", "r²SCAN single point with band energies (24 atoms, 24 k-points, bands at 19 k-points): 16 s on 4 vCPUs (AMD EPYC).", "BoltzTraP2, band interpolation and Boltzmann transport (24 atoms, 5 bands, 279 irreducible k-points): 7 s on 4 vCPUs (Intel Xeon).", "Together these used 69 vCPU-minutes."]}}